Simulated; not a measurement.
{"formula": "La2Co2Zn", "space_group": "C2/c", "property": "magnetic ground state among collinear orders", "method": {"name": "r²SCAN", "program": "dft", "known_error": "On metals of V to Ni other than oxides and halides in our tests, it told rightly whether a magnet has a net moment or is an antiferromagnet in 82 of 96, made strong magnets' net moments 14% too large on average, and gave moments to 13 of 22 that have no magnetic order. Its competing phases and elements may have used any of our builds. Put on one zero, their energies agreed within 0.13 meV per atom in nine of ten, but about one magnetic run in fifty ended in another state."}, "notes": ["The moments are spins alone, and a site's is that within a sphere whose radius is about 0.4 of its atom's shortest bond.", "r²SCAN puts the magnetic metals Cr, Fe and Co too low in energy beside many of their compounds, so one that has been made can seem unstable, most of all where that element is among its competing phases.", "Plain r²SCAN's moments in the antiferromagnetic metals that we tested were about right where the measured ones are large, but 1 to 2 μB too high where those are about 2 μB or less. Plain r²SCAN also gives moments, small or large, to many metals that have no magnetic order."], "caution": "Some of these results are doubtful; see the notes after them.", "values": {"magnetic_order": "antiferromagnetic", "kind_of_order_is_decided_in_this_method": true, "net_moment_μB_per_formula_unit": 0.0, "site_moments_μB": {"Co": [1.01, -1.01]}, "list_of_orders": [{"order": "the ground state's order (spins opposed in none of the Co–Co pairs at 2.40 Å, all at 3.11 Å and none at 4.28 Å)", "energy_meV_per_magnetic_atom": -17.2}, {"order": "spins opposed in none of the Co–Co pairs at 2.40 Å, all at 3.11 Å and all at 4.28 Å", "energy_meV_per_magnetic_atom": -9.3}, {"order": "spins opposed in none of the Co–Co pairs at 2.40 Å, none at 3.11 Å and all at 4.28 Å", "energy_meV_per_magnetic_atom": -0.4}, {"order": "parallel spins", "energy_meV_per_magnetic_atom": 0}, {"order": "spins opposed in all of the Co–Co pairs at 2.40 Å, all at 3.11 Å and all at 4.28 Å (0.7 μB on Co)", "energy_meV_per_magnetic_atom": 54}]}, "structure": {"cell": {"a": 9.434, "b": 5.729, "c": 7.924, "beta": 108.52}, "sites": [["La", "8f", 0.1445, 0.1539, 0.1523], ["Co", "8f", 0.1428, 0.3467, 0.5204], ["Zn", "4e", 0, 0.6261, 0.25]], "relaxed_in": "r²SCAN", "starting_structure": "a calculated one from the Alexandria database"}, "ground_state": {"method": "r²SCAN", "program": "dft", "energy_above_hull_meV_per_atom": 120}, "notes_on_the_results": {"notes": ["By their coarse meshes of k-points, the list's energies can be several meV off.", "Learned potentials relaxed some other structures of this formula and put them higher, and DFT didn't calculate them, so one may still be lower.", "Spins are parallel out to 2.42 Å, and opposed in all of the Co–Co pairs at 3.15 Å and in none at 4.28 Å. The spins form (1 0 −1) layers 1.8 Å apart, two up and two down.", "This is the lowest state found from 11 collinear starts. The list's distances and energies, per Co, are from rougher runs with fewer k-points, on the structure relaxed from parallel spins. With the two compared states relaxed and with the full k-points, this state lies 18.2 meV per Co below parallel spins. The list leaves out further states, from +14.2 up."]}}